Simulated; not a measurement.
{"material": "amorphous Si₅₄B₂₇Zn₁₄Ca₅ oxide", "nominal_atomic_percent": {"B": 10.09, "Ca": 1.87, "O": 62.62, "Si": 20.19, "Zn": 5.23}, "how_its_cells_were_made": "The learned potential PET-MAD-S 1.6 cooled 6 melts of about 99 atoms (starting temperature 3800 to 4500 K) at 100 to 120 K/ps, with its pressure corrected to DFT's, to 45% of their starting temperature, and then to 300 K in a few ps. VASP, in r²SCAN+rVV10 without spin, then relaxed each glass's atoms and volume at 0 K. Springs kept the hot anions from pairing. So fast a quench leaves more disorder than a real glass has, and the composition may really crystallise or unmix.", "caution": "Some of these results are doubtful; see the notes after them.", "cell": "Number 4 of 6. One cell's values scatter about the glass's.", "atoms_in_the_cell": {"B": 10, "Ca": 1, "O": 62, "Si": 20, "Zn": 6}, "structure": {"method": "A learned potential's quench, last relaxed in r²SCAN+rVV10 by our DFT code.", "cubic_cell_side_angstrom": 11.483, "positions_angstrom": {"B": [[3.35, 5.27, 11.19], [2.21, 5.44, 4.44], [11.45, 8.52, 6.2], [7.61, 10.88, 0.66], [6.82, 7.46, 6.76], [4.38, 2.23, 3.47], [9.32, 1.25, 5.51], [2.34, 7.62, 3.86], [3.94, 3.65, 9.18], [0.54, 2.95, 1.91]], "Ca": [[7.38, 1.6, 2.59]], "O": [[6.56, 0.31, 0.66], [5.68, 11.46, 5.86], [10.15, 8.31, 6.01], [7.6, 11.29, 8.31], [10.8, 0.1, 10.67], [1.51, 3.83, 1.53], [1.53, 1.41, 11.34], [3.99, 2.84, 2.28], [1.08, 0.82, 8.81], [0.89, 2.05, 2.93], [8.83, 11.4, 1.01], [9.72, 5.71, 6.28], [7.06, 2.31, 7.37], [11.13, 2.62, 9.93], [2.33, 1.08, 6.68], [7.58, 7.78, 7.98], [3.35, 1.46, 4.08], [2.71, 6.53, 8.01], [8.34, 1.35, 4.72], [7.7, 7.36, 5.6], [0.93, 7.6, 6.45], [1.3, 11.41, 4.29], [7.37, 9.57, 0.46], [3.46, 11.3, 8.66], [9.71, 3.92, 8.23], [1.59, 8.85, 3.71], [1.57, 6.5, 3.84], [3.58, 4.17, 10.39], [3.28, 2.5, 8.77], [9.68, 6.83, 3.92], [0.38, 5.35, 7.77], [2.12, 5.28, 5.79], [5.61, 2.23, 3.96], [5.92, 8.63, 6.58], [9.36, 4.13, 10.93], [8.16, 3.17, 1.59], [3.64, 7.6, 4.1], [3.58, 5.18, 1.06], [8.59, 1.95, 9.53], [9.71, 6.47, 8.82], [6.07, 1.42, 9.74], [8.08, 7.46, 10.58], [3.16, 9.97, 5.55], [5.15, 10.43, 10.36], [9.77, 5.24, 1.83], [2.9, 4.55, 3.69], [10.31, 1.13, 6.27], [4.15, 1.08, 0.02], [7.24, 5.43, 9.08], [8.68, 7.65, 1.66], [5.01, 6.69, 9.26], [0.49, 9.84, 6.01], [2.88, 6.46, 10.68], [3.32, 8.71, 9.29], [10.79, 2.91, 1.4], [2.6, 10.5, 11.05], [6.01, 6.22, 6.88], [11.31, 7.31, 1.85], [9.88, 9.27, 11.4], [11.35, 10.72, 1.64], [4.88, 4.21, 8.37], [2.57, 0.17, 1.96]], "Si": [[9.9, 6.75, 2.32], [10.24, 5.36, 7.77], [1.52, 6.17, 7.01], [9.62, 3.17, 9.66], [3.0, 4.13, 2.12], [7.34, 1.36, 8.63], [5.51, 0.46, 10.87], [10.27, 10.75, 0.46], [9.24, 7.03, 5.45], [9.46, 3.87, 1.06], [3.64, 10.18, 9.83], [8.53, 8.42, 0.27], [2.61, 1.14, 8.28], [3.47, 7.1, 9.31], [2.0, 0.96, 3.25], [1.72, 9.97, 4.9], [8.15, 6.8, 9.12], [2.71, 0.43, 0.38], [0.35, 1.24, 10.23], [5.79, 5.58, 8.34]], "Zn": [[3.9, 0.31, 5.77], [0.52, 0.46, 6.56], [6.42, 1.73, 5.73], [0.28, 9.01, 2.1], [6.56, 10.31, 7.17], [4.57, 8.53, 5.38]]}}, "density": {"method": "The volume that VASP's r²SCAN+rVV10 gave after the learned potential's quench.", "known_error": "It was 4% from the measured density (root mean square) in 45 oxide glasses and dense films.", "g_per_cm3": 2.3}, "thermal_conductivity": {"method": "Calculated by the harmonic theory of Allen and Feldman, in r²SCAN+rVV10 without spin, by our plane-wave PAW DFT code. That relaxed the cell's atoms again at its volume, to 0.003 eV/Å, and found its force constants by perturbation theory, at 500 eV and Γ. They were interpolated to 4×4×4 wavevectors, with the long-ranged forces of the Born charges. A mode's diffusivity sums its couplings to the others by the heat flux, and we gave that sum's delta function a Gaussian's standard deviation of 1.5 meV, which is four spacings of the lower half of the modes. The modes have Bose–Einstein statistics, and the structure is frozen at every temperature. Anharmonicity, the long free paths of sound waves, any electrons' heat and a film's interfaces are left out.", "known_error": "It usually reads low, and it failed its check on films. For about 55 bulk oxide glasses at room temperature, it gave a median 0.8 of the measured value, and 0.65 to 1.1 for eight in ten. About a quarter of those were measured as diffusivities, which we multiplied by our own heat capacities. For 19 oxide and nitride films the median was 0.8 too, but that range was 0.5 to 1.6, and it predicted the changes between one laboratory's films no better than assuming none. In–Zn and In–Ga–Zn oxides read 0.45 to 0.75, and no oxide of Hf or Zr could be checked. Other temperatures are nearly unchecked, and the cold values can be much lower still, as Si₃N₄'s was at 100 K.", "at_300_k_w_per_m_k": 0.639, "along_x_y_and_z_at_300_k_w_per_m_k": [0.676, 0.613, 0.629], "by_temperature_w_per_m_k": {"100 K": 0.345, "150 K": 0.458, "200 K": 0.537, "250 K": 0.595, "300 K": 0.639, "400 K": 0.702, "500 K": 0.743, "600 K": 0.77}}, "dielectric_response": {"method": "Perturbation theory in r²SCAN+rVV10 by our DFT code, on a shifted 2×2×2 mesh, with the ions' part from the harmonic modes at Γ. One soft mode can dominate that part in a cell.", "known_error": "These weren't themselves checked against measurements. In 356 oxide cells both constants were a median 2% above those of a method in VASP, whose static constant erred by about 25% against measured oxides. That one was 1.6 to 1.8 times too high for five of nine films with much La or Zr, and only 0.4 to 0.6 of the four highest measured constants, those of Nb₂O₅, SrTa₂O₆, LaLuO₃ and a bismuth borate.", "electronic_dielectric_constant": 2.19, "static_dielectric_constant": 5.16, "mean_born_charges_e": {"B": 2.17, "Ca": 2.33, "O": -1.59, "Si": 3.18, "Zn": 1.84}}, "notes_on_the_results": {"caution": ["In this cell, as last relaxed in r²SCAN+rVV10 by our DFT code, boron has only two neighbours within 2 Å at 1 of 10 sites. The learned potential's fast quench often leaves such atoms, which a real glass needn't have. In r²SCAN+rVV10, cells with them typically have a harmonic mode at 1,800 to 2,100 cm⁻¹, which cells without them lack."]}, "run_times": ["r²SCAN+rVV10 relaxation, perturbation theory with a field and Allen–Feldman sums in our DFT code (99 atoms): 464 s on 16 vCPUs (AMD EPYC)."]}